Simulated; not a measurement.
{"formula": "ZrRhP", "space_group": "Pnma", "property": "band gap", "method": {"name": "HSE06, without phonons or spin–orbit coupling", "program": "dft", "known_error": "In our tests HSE06 closed several narrow gaps, of up to 0.3 eV, and an optical one of 0.75 eV. A zero can also be false where the real crystal has a lower symmetry."}, "caution": "The crystal's structure or ground state is in some doubt; see the notes after the results.", "values": {"band_gap_eV": 0.0}, "structure": {"cell": {"a": 6.517, "b": 3.799, "c": 7.407}, "sites": [["Zr", "4c", 0.0267, 0.25, 0.1807], ["Rh", "4c", 0.1436, 0.25, 0.5626], ["P", "4c", 0.2604, 0.25, 0.878]], "relaxed_in": "r²SCAN", "starting_structure": "a calculated one from the Materials Project"}, "ground_state": {"method": "r²SCAN", "program": "dft", "energy_above_hull_meV_per_atom": 0, "band_gap_eV": 0.0, "magnetic_order": "none"}, "notes_on_the_results": {"notes": ["The valence and conduction bands overlap, by at least 0.23 eV.", "The remaining notes are on the crystal's structure and ground state.", "The ground state's bands, in r²SCAN, touch or overlap only slightly, and that functional can close a real gap."]}, "run_times": {"this_property": ["HSE06 single point with band energies (12 atoms, 108 k-points, bands at 4 k-points): 3.8 min on 16 vCPUs (Intel Xeon)."]}}